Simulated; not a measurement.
{"formula": "SrMg2Zn2Sn2", "space_group": "R-3m", "property": "relaxed structure and formation energy", "method": {"name": "r²SCAN", "program": "dft", "known_error": "On alloys and other crystals with few anions or none in our tests, it missed measured formation enthalpies by 0.05 eV per atom and volumes by 1.5% on average. Its competing phases and elements may have used any of our builds. Put on one zero, their energies agreed within 0.13 meV per atom in nine of ten, but about one magnetic run in fifty ended in another state."}, "notes": ["A learned potential took the relaxation's first steps, and DFT finished it. No distortion of lower symmetry was looked for, except any that an order of spins or orbitals brings, so the crystal may be unstable against one.", "The values with spin–orbit coupling rest on a further run, with no atom moved. All the others leave it out.", "The hull is built from a list of measured and predicted phases of these elements, in the same method. Most of those were relaxed by a learned potential and then loosely by DFT, which in a few left the potential's cell as it was.", "The states at the Fermi level are averaged over about 0.1 eV.", "Our list of phases has no other structure of this formula, so none was compared.", "r²SCAN puts grey tin, the reference for Sn, about 0.1 eV per atom too far below white tin, the metal (against the real difference in Mehl et al., arXiv:2010.07168). So a metal's formation energy can be about 0.1 eV too high for each Sn atom, as our fit to measured intermetallics also finds, with a wide scatter. That changes its energy above the hull only where elemental Sn is a competing phase."], "values": {"formation_energy_eV_per_atom": -0.315, "energy_above_hull_meV_per_atom": 82, "cohesive_energy_eV_per_atom": 2.41, "band_gap_eV": 0.0, "states_at_fermi_level_per_eV_per_atom": 0.18, "unenhanced_sommerfeld_coefficient_mJ_per_K2_per_mol_of_atoms": 0.43, "density_g_per_cm3": 5.05, "volume_Å3_per_atom": 23.71, "magnetic_order": "none", "formation_energy_with_spin_orbit_eV_per_atom": -0.315, "band_gap_with_spin_orbit_eV": 0.0, "states_at_fermi_level_with_spin_orbit_per_eV_per_atom": 0.18, "dimensions_of_bonding": 3, "is_polar": false, "nearest_neighbours_Å": {"Zn–Zn": 2.6, "Mg–Zn": 2.76, "Zn–Sn": 2.86, "Sr–Sn": 3.43}, "neighbours": {"Sr": "6 Sn at 3.43 Å and 2 Mg at 3.67 Å", "Mg": "3 Zn at 2.76 Å, 4 Sn (1 at 3.00 and 3 at 3.11 Å), 3 Mg at 3.06 Å and 1 Sr at 3.67 Å [3 more Zn at 3.37 Å]", "Zn": "1 Zn at 2.60 Å, 3 Mg at 2.76 Å and 3 Sn at 2.86 Å", "Sn": "3 Zn at 2.86 Å, 4 Mg (1 at 3.00 and 3 at 3.11 Å) and 3 Sr at 3.43 Å"}, "lowest_mixture_of_other_formulas": [{"formula": "SrMgZnSn2", "space_group": "P4/nmm", "share_of_atoms": 0.353, "formation_energy_eV_per_atom": -0.478, "structure_is_from": "OQMD"}, {"formula": "Sr4Zn51", "space_group": "R-3", "share_of_atoms": 0.232, "formation_energy_eV_per_atom": -0.219, "structure_is_from": "the Materials Project"}, {"formula": "Mg2Sn", "space_group": "Fm-3m", "share_of_atoms": 0.212, "formation_energy_eV_per_atom": -0.26, "structure_is_from": "the Materials Project"}, {"formula": "Sr3Mg4Sn4", "space_group": "Immm", "share_of_atoms": 0.203, "formation_energy_eV_per_atom": -0.601, "structure_is_from": "Alexandria"}], "energy_above_that_mixture_meV_per_atom": 82}, "structure": {"cell": {"a": 4.668, "c": 26.379}, "sites": [["Sr", "3a", 0, 0, 0], ["Mg", "6c", 0, 0, 0.1392], ["Zn", "6c", 0, 0, 0.4506], ["Sn", "6c", 0, 0, 0.2528]], "relaxed_in": "r²SCAN", "before_relaxation": {"source": "a calculated one from the Alexandria database", "space_group": "R-3m", "cell": {"a": 4.727, "c": 26.253}, "sites": [["Sr", "3a", 0, 0, 0], ["Mg", "6c", 0, 0, 0.1389], ["Zn", "6c", 0, 0, 0.4491], ["Sn", "6c", 0, 0, 0.2539]]}}, "notes_on_the_results": {"notes": ["The formation energy is relative to fcc Sr (ferromagnetic in r²SCAN, unlike the real metal; the moments lower that metal by about 8 meV per Sr atom), hcp Mg, hcp Zn and grey Sn.", "No moments survive from a start with parallel spins.", "Its electrons could fill whole bands, but these overlap the next by at least 1.14 eV."]}, "run_times": {"relaxation_and_ground_state": ["The learned potential PET-MAD, first guess at the structure, which DFT may not use (7 atoms): 14 s on 4 vCPUs (AMD EPYC).", "r²SCAN single point, 4 runs (7 atoms): from 7 s (50 k-points, spin-polarised) to 13 s (578 k-points) on 4 vCPUs (AMD EPYC), summing to 38 s.", "r²SCAN relaxation (7 atoms, 256 k-points, 4 steps): 14 s on 4 vCPUs (AMD EPYC).", "r²SCAN relaxation (7 atoms, 578 k-points, 4 steps): 9 s on 16 vCPUs (AMD EPYC).", "r²SCAN single point with band energies (7 atoms, 338 k-points, bands at 154 k-points): 28 s on 4 vCPUs (AMD EPYC).", "r²SCAN single point with density of states (7 atoms, 108 k-points, 864-point k-mesh for the density of states): 15 s on 4 vCPUs (AMD EPYC).", "r²SCAN+SOC single point with density of states (7 atoms, 108 k-points, 864-point k-mesh for the density of states): 14 s on 16 vCPUs (AMD EPYC).", "Together these used 13 vCPU-minutes."]}}